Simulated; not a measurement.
{"material": "amorphous Ta₆₅Ga₃₅ oxide", "nominal_atomic_percent": {"Ga": 11.11, "O": 68.25, "Ta": 20.63}, "how_its_cells_were_made": "The learned potential PET-MAD-S 1.6 cooled 6 melts of about 101 atoms (starting temperature 3900 to 4500 K) at 85 to 98 K/ps, with its pressure corrected to DFT's, to 45% of their starting temperature, and then to 300 K in a few ps. VASP, in r²SCAN+rVV10 without spin, then relaxed each glass's atoms and volume at 0 K. Springs kept the hot anions from pairing. So fast a quench leaves more disorder than a real glass has, and the composition may really crystallise or unmix.", "cell": "Number 2 of 6. One cell's values scatter about the glass's.", "atoms_in_the_cell": {"Ga": 11, "O": 69, "Ta": 21}, "structure": {"method": "A learned potential's quench, last relaxed in r²SCAN+rVV10 by our DFT code.", "cubic_cell_side_angstrom": 11.324, "positions_angstrom": {"Ga": [[3.11, 5.75, 10.27], [1.32, 8.42, 5.15], [2.73, 6.83, 2.28], [10.58, 11.05, 5.89], [4.21, 4.23, 1.29], [3.59, 9.78, 1.78], [1.13, 2.53, 6.29], [2.22, 10.56, 10.07], [5.06, 10.32, 10.03], [0.73, 5.81, 4.33], [6.69, 4.4, 6.24]], "O": [[1.65, 6.75, 9.73], [5.87, 1.46, 6.5], [4.12, 8.06, 2.31], [5.62, 0.2, 11.26], [10.9, 1.46, 6.44], [10.19, 3.42, 0.92], [1.78, 1.59, 4.65], [5.3, 10.31, 2.24], [9.47, 11.19, 1.35], [7.33, 3.51, 7.66], [7.11, 8.82, 0.54], [7.87, 1.91, 1.21], [7.07, 0.61, 4.03], [6.62, 3.34, 4.69], [10.11, 8.29, 0.82], [8.18, 4.36, 2.52], [0.78, 2.62, 8.28], [3.06, 9.1, 5.27], [0.75, 9.39, 10.28], [5.25, 3.36, 0.09], [6.92, 6.91, 2.42], [4.44, 1.83, 8.62], [0.02, 11.29, 8.67], [9.22, 9.81, 10.03], [9.78, 9.88, 7.04], [6.1, 11.31, 8.58], [10.76, 5.4, 7.99], [1.53, 7.56, 1.04], [7.16, 2.13, 10.13], [2.11, 1.07, 10.12], [2.66, 0.3, 6.79], [0.86, 8.64, 7.71], [0.45, 2.94, 2.93], [5.9, 8.74, 9.6], [5.09, 9.77, 6.63], [0.79, 10.2, 5.25], [1.37, 4.19, 5.29], [7.97, 9.74, 2.69], [4.34, 0.36, 4.92], [3.03, 2.9, 1.83], [7.09, 5.8, 5.16], [9.72, 3.5, 9.23], [9.33, 2.08, 3.58], [2.8, 3.98, 9.99], [8.69, 1.18, 7.89], [4.79, 6.11, 9.63], [5.65, 7.29, 7.12], [1.4, 7.45, 3.6], [3.65, 10.45, 8.82], [9.75, 10.85, 4.31], [3.85, 6.44, 5.25], [2.53, 10.69, 2.97], [0.49, 6.92, 5.9], [5.0, 4.6, 6.95], [6.0, 8.48, 4.35], [10.48, 5.21, 3.69], [5.17, 4.79, 2.73], [3.46, 9.9, 11.29], [2.19, 5.15, 3.12], [2.78, 3.04, 7.06], [10.5, 7.56, 9.18], [9.95, 1.36, 10.38], [3.37, 5.75, 0.76], [10.69, 5.88, 10.96], [5.37, 1.87, 2.5], [7.95, 6.52, 8.95], [2.38, 5.76, 7.42], [8.3, 4.65, 10.77], [3.86, 3.31, 4.65]], "Ta": [[5.64, 1.76, 4.38], [6.04, 1.8, 0.69], [4.76, 8.15, 5.63], [10.63, 9.52, 8.64], [10.45, 1.68, 8.58], [2.22, 3.25, 3.42], [2.48, 11.15, 4.77], [8.88, 2.84, 11.01], [0.3, 7.61, 11.07], [6.36, 8.81, 2.41], [9.52, 5.52, 9.53], [3.41, 4.7, 6.1], [2.71, 2.45, 9.0], [6.93, 1.73, 8.24], [6.82, 5.32, 3.34], [8.72, 0.34, 3.09], [4.5, 0.12, 7.23], [10.0, 3.65, 2.78], [8.83, 9.59, 0.53], [6.12, 7.11, 8.9], [0.79, 6.71, 7.86]]}}, "density": {"method": "The volume that VASP's r²SCAN+rVV10 gave after the learned potential's quench.", "known_error": "It was 4% from the measured density (root mean square) in 45 oxide glasses and dense films.", "g_per_cm3": 6.48}, "thermal_conductivity": {"method": "Calculated by the harmonic theory of Allen and Feldman, in r²SCAN+rVV10 without spin, by our plane-wave PAW DFT code. That relaxed the cell's atoms again at its volume, to 0.003 eV/Å, and found its force constants by perturbation theory, at 500 eV and Γ. They were interpolated to 4×4×4 wavevectors, with the long-ranged forces of the Born charges. A mode's diffusivity sums its couplings to the others by the heat flux, and we gave that sum's delta function a Gaussian's standard deviation of 1.1 meV, which is four spacings of the lower half of the modes. The modes have Bose–Einstein statistics, and the structure is frozen at every temperature. Anharmonicity, the long free paths of sound waves, any electrons' heat and a film's interfaces are left out.", "known_error": "It usually reads low, and it failed its check on films. For about 55 bulk oxide glasses at room temperature, it gave a median 0.8 of the measured value, and 0.65 to 1.1 for eight in ten. About a quarter of those were measured as diffusivities, which we multiplied by our own heat capacities. For 19 oxide and nitride films the median was 0.8 too, but that range was 0.5 to 1.6, and it predicted the changes between one laboratory's films no better than assuming none. In–Zn and In–Ga–Zn oxides read 0.45 to 0.75, and no oxide of Hf or Zr could be checked. Other temperatures are nearly unchecked, and the cold values can be much lower still, as Si₃N₄'s was at 100 K.", "at_300_k_w_per_m_k": 0.624, "along_x_y_and_z_at_300_k_w_per_m_k": [0.579, 0.659, 0.633], "by_temperature_w_per_m_k": {"100 K": 0.337, "150 K": 0.444, "200 K": 0.522, "250 K": 0.58, "300 K": 0.624, "400 K": 0.682, "500 K": 0.717, "600 K": 0.739}}, "dielectric_response": {"method": "Perturbation theory in r²SCAN+rVV10 by our DFT code, on a shifted 2×2×2 mesh, with the ions' part from the harmonic modes at Γ. One soft mode can dominate that part in a cell.", "known_error": "These weren't themselves checked against measurements. In 356 oxide cells both constants were a median 2% above those of a method in VASP, whose static constant erred by about 25% against measured oxides. That one was 1.6 to 1.8 times too high for five of nine films with much La or Zr, and only 0.4 to 0.6 of the four highest measured constants, those of Nb₂O₅, SrTa₂O₆, LaLuO₃ and a bismuth borate.", "electronic_dielectric_constant": 3.76, "static_dielectric_constant": 15.1, "mean_born_charges_e": {"Ga": 3.24, "O": -2.27, "Ta": 5.77}}, "run_times": ["r²SCAN+rVV10 relaxation, perturbation theory with a field and Allen–Feldman sums in our DFT code (101 atoms): 679 s on 16 vCPUs (AMD EPYC)."]}